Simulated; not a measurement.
{"formula": "La3Ti4O12", "space_group": "Amm2", "property": "relaxed structure and formation energy", "method": {"name": "r²SCAN+U (U = 1.4 eV on Ti)", "program": "dft", "known_error": "On oxides and halides with a U in our tests, it missed measured formation enthalpies by 0.03 eV per atom and volumes by 1% on average. Its competing phases and elements may have used any of our builds. Put on one zero, their energies agreed within 0.13 meV per atom in nine of ten, but about one magnetic run in fifty ended in another state."}, "notes": ["A learned potential took the relaxation's first steps, and DFT finished it. No distortion of lower symmetry was looked for, except any that an order of spins or orbitals brings, so the crystal may be unstable against one.", "The hull is built from a list of measured and predicted phases of these elements, in the same method. Most of those were relaxed by a learned potential and then loosely by DFT, which in a few left the potential's cell as it was.", "The energies of the metals with a U, and of O₂, F₂ and Cl₂, each have a shift that is fitted to measured formation enthalpies.", "The states at the Fermi level are averaged over about 0.1 eV.", "A label such as La1 counts that element's sites, in the structure's order.", "The formation energy is relative to double hcp La, Ti's fitted energy and O₂'s fitted energy.", "The relaxed crystal is itself among the listed phases, one from the Materials Project.", "r²SCAN+U can choose the wrong magnetic order, or give one to a crystal that really has none."], "caution": "Some of these results are doubtful; see the notes after them.", "structure": {"cell": {"a": 7.784, "b": 7.741, "c": 7.848}, "sites": [["La", "2a", 0, 0, 0], ["La", "2a", 0, 0, 0.4946], ["La", "2b", 0.5, 0, 0.4945], ["Ti", "8f", 0.2584, 0.2499, 0.7481], ["O", "4c", 0.1995, 0, 0.7515], ["O", "4c", 0.2807, 0, 0.2594], ["O", "4d", 0, 0.207, 0.2456], ["O", "4e", 0.5, 0.2112, 0.7431], ["O", "8f", 0.2381, 0.2381, 0.4998]], "relaxed_in": "r²SCAN+U (U = 1.4 eV on Ti)", "before_relaxation": {"source": "a calculated one from the Materials Project", "space_group": "Amm2", "cell": {"a": 7.836, "b": 7.804, "c": 7.899}, "sites": [["La", "2a", 0, 0, 0], ["La", "2a", 0, 0, 0.4929], ["La", "2b", 0.5, 0, 0.4939], ["Ti", "8f", 0.2571, 0.2497, 0.7488], ["O", "4c", 0.1992, 0, 0.7509], ["O", "4c", 0.2794, 0, 0.2682], ["O", "4d", 0, 0.2053, 0.2459], ["O", "4e", 0.5, 0.214, 0.7415], ["O", "8f", 0.236, 0.2427, 0.5012]]}}, "values": {"formation_energy_eV_per_atom": -3.562, "energy_above_hull_meV_per_atom": 35, "band_gap_eV": 0.0, "states_at_fermi_level_per_eV_per_atom": 0.17, "unenhanced_sommerfeld_coefficient_mJ_per_K2_per_mol_of_atoms": 0.41, "density_g_per_cm3": 5.62, "volume_Å3_per_atom": 12.44, "magnetic_order": "ferromagnetic", "kind_of_order_is_decided_in_this_method": false, "net_moment_μB_per_formula_unit": 1.0, "dimensions_of_bonding": 3, "is_polar": true, "nearest_neighbours_Å": {"Ti–O": 1.9, "La–O": 2.49}, "neighbours": {"La1 and La3": "12 O at 2.49 to 3.09 Å [distorted LaO₁₂ cuboctahedron]", "La2": "12 O at 2.53 to 3.00 Å [distorted LaO₁₂ cuboctahedron]", "Ti": "6 O at 1.90 to 2.04 Å [TiO₆ octahedron, angles 85 to 96°]", "O1": "2 Ti at 1.99 Å (153° apart) and 3 La (1 at 2.49, 1 at 2.54 and 1 at 3.09 Å)", "O2": "2 Ti at 1.95 Å (168° apart) and 3 La (1 at 2.51, 1 at 2.86 and 1 at 2.99 Å)", "O3": "2 Ti at 2.04 Å (161° apart) and 4 La (2 at 2.51 to 2.53 and 2 at 3.00 to 3.02 Å)", "O4": "2 Ti at 1.90 Å (162° apart) and 2 La at 2.55 and 2.98 Å", "O5": "2 Ti at 1.96 and 1.98 Å (169° apart) and 3 La (1 at 2.61 and 2 at 2.75 Å)"}, "shortest_distances_of_other_pairs_Å": {"La–Ti": 3.32, "Ti–Ti": 3.76, "La–La": 3.87}, "lowest_mixture_of_other_formulas": [{"formula": "La2Ti2O7", "space_group": "P2_1", "share_of_atoms": 0.579, "formation_energy_eV_per_atom": -3.661, "structure_is_from": "the Materials Project"}, {"formula": "LaTi2O5", "space_group": "Pba2", "share_of_atoms": 0.421, "formation_energy_eV_per_atom": -3.51, "structure_is_by_analogy": true}], "energy_above_that_mixture_meV_per_atom": 35}, "notes_on_the_results": {"notes": ["Through its 12 O, La1 shares faces with 4 La and 8 Ti, and corners with 12 La. Through its 12 O, La2 shares faces with 6 La and 8 Ti, and corners with 4 La. Through its 12 O, La3 shares faces with 2 La and 8 Ti, and corners with 12 La. Through its 6 O, Ti shares faces with 6 La, and corners with 6 Ti (Ti–O–Ti 153 to 169°).", "Another structure of this formula, one built by analogy with a form of Nd₃Ti₄O₁₂, in space group Pnma, lies 24 meV per atom below the crystal. That structure has a formation energy of −3.586 eV per atom and 12.4 Å³ per atom, and is listed with 76 atoms in its primitive cell. On its own mesh of k-points, that structure's gap is 0.2 eV in r²SCAN+U (a full calculation may find another magnetic order, and a gap that differs by about 1 eV).", "The magnetic order is undecided, since a rougher run with opposed spins, which are slight within the atomic spheres, ended near or below parallel spins and wasn't followed up.", "Occupations of the d shells' natural orbitals, out of 1 for each spin, with U = 1.4 eV on Ti: Ti, majority 0.29, 0.27 × 2, 0.24, 0.18 and minority 0.27 × 2, 0.15, 0.14 × 2.", "The electrons with a U may settle in several states, and this is the lowest that a search found in this cell.", "Its electrons could fill whole bands, but these overlap the next by at least 0.75 eV.", "The crystal comes out as a metal with its U, which suits insulators: a U favours moments, and an order of charges or orbitals that would open a gap can be missed."]}, "run_times": {"relaxation_and_ground_state": ["r²SCAN+U single point, 7 runs (19 atoms): from 21 s (72 k-points, light settings) to 55 s (96 k-points, spin-polarised, light settings) on 4 vCPUs (Intel Xeon), summing to 3.8 min.", "r²SCAN+U single point, 14 runs: from 23 s (38 atoms, 36 k-points, spin-polarised, light settings) to 70 s (19 atoms, 392 k-points, spin-polarised) on 16 vCPUs (Intel Xeon), summing to 8.2 min.", "r²SCAN+U search for the lowest filling of the orbitals, 2 runs (19 atoms, 16 k-points, spin-polarised, light settings): 47 s to 1.8 min each on 4 vCPUs (Intel Xeon).", "r²SCAN+U relaxation (19 atoms, 150 k-points, spin-polarised, 6 steps): 51 s on 16 vCPUs (Intel Xeon).", "r²SCAN+U single point, 3 runs (19 atoms, 72 k-points, spin-polarised, light settings): 32 to 49 s each on 16 vCPUs (Intel Xeon), summing to 2.1 min.", "r²SCAN+U single point with band energies, 2 runs (19 atoms, 392 k-points, spin-polarised): 44 s (bands at 12 k-points) and 98 s (bands at 154 k-points) on 16 vCPUs (Intel Xeon).", "Together these used 4.0 vCPU-hours."]}}